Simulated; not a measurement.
{"material": "amorphous SiO₂/largely crystalline HfO₂ with an oxide layer of 50% Ca and 50% Na", "family": "dipole layers between amorphous silica and largely crystalline hafnia", "design": {"dopant": "Na", "codopant": "Ca", "share": 50}, "added_cations_1e14_per_cm2": {"Ca": 3.63, "Na": 3.63}, "method": "Learned potentials made this structure. NEP89 quenched the two films, and PET-MAD relaxed them, and then, with every mass set to 25 u, melted the middle of the stack at 5000 K, held it at 3200 K for 4.5 ps, cooled it to 1400 K in 9 ps and then to 100 K, and relaxed it. r²SCAN at 500 eV (PAW, Γ point, dipole correction) then relaxed it for up to 12 steps, towards 0.12 eV/Å. Atoms tagged 0 stayed where the potentials put them, and those tagged 2 moved as one body. The undoped stacks' and crystalline oxides' values were calculated beforehand in the DFT code, with the same PAW files. A threshold shift is the vacuum step of a blank, which is the same stack with a layer of HfO₂, less this stack's.", "check_against_measurements": "This method missed its check: for six elements, differences between mean shifts were 0.32 V off, where 0.25 was allowed and predicting no change gives 0.44. That supports a large change's direction, and not its size. The other quantities are unchecked. No measured shift was compared for Ca. No measured shift was compared for Na.", "limits": "There is no silicon channel, gate metal or fixed charge, and the layer was put at the interface by hand. The potentials have no explicit long-range electrostatics. PET-MAD's energies favour large dipoles more than r²SCAN's do, so it probably exaggerates differences between layers. The slab's free faces can set its gap. The melt's height is fixed by an assumed volume for each oxide, which the added thickness mostly repeats.", "note": "This is one small glass. Its step scatters from glass to glass by 0.6 to 1.2 V, depending on the layer, so only the mean of many is a prediction. A state's shares are as the DFT code divides it among the atoms, and another division would give other shares.", "zero_of_the_shifts": "The blank only adds HfO₂ to HfO₂, which should shift nothing, yet its vacuum step lies 0.26 ± 0.05 V from that of the stack with no layer, for an unknown cause. So the zero of these shifts is unsure by about that much, and those from the blank were mostly more negative than the measured ones.", "threshold_shift_of_all_cells_V": {"mean": -1.185, "standard_error": 0.087, "cells": 128, "mean_from_the_stack_with_no_layer": -0.92}, "r2SCAN": {"vacuum_step_hafnia_less_silica_eV": 0.87, "slab_gap_eV": 3.353, "highest_filled_state_shares": {"O": 0.96, "Si": 0.0, "Hf": 0.04, "Ca": 0.0, "Na": 0.0}, "lowest_empty_state_shares": {"O": 0.68, "Si": 0.26, "Hf": 0.01, "Ca": 0.02, "Na": 0.03}, "threshold_shift_V": -1.838, "largest_force_left_eV_per_angstrom": 0.039, "dopants": {"Ca": {"effective_coordination_number": 4.07, "oxygen_bond_angstrom": 2.341, "share_of_its_oxygens_on_Si": 0.54, "share_of_its_oxygens_on_Hf": 0.69}, "Na": {"effective_coordination_number": 4.53, "oxygen_bond_angstrom": 2.407, "share_of_its_oxygens_on_Si": 0.38, "share_of_its_oxygens_on_Hf": 0.71}}, "Si_O_Si_bridges": 42, "oxygens_on_one_Si": 12, "O_O_bonds": 0}, "structure_from_the_learned_potentials": {"cell_angstrom": [10.5, 10.5, 29.0], "elements": "O O O Si O O Si O O Si Si Si O O Si Si O Si O Si O Si Si Si O O Si O Si O O O Si Si O O Si O O Si O O Si O O O O O O O O O O Si O Si Si O O Si O O O O O O O O Si O O O O Hf Hf O O O O O O O O Hf Hf O O Hf O O O Hf O O O O Hf Hf O O O O Hf O Hf O O O Hf O Hf Hf O O O O O Hf Hf Hf O O O Hf Hf O O Hf O Hf O O O Hf O Hf O O O O Hf O Hf O O Ca Na Na Na O O Ca Ca O Ca O O Na", "tags": "01101111001111000100001000001101110101111011110100001100111001111000101021211221222121121211111111222211122221221211122112212211122222112112221111111111111111", "positions_angstrom": [[9.99, 1.163, 5.624], [6.779, 0.825, 11.314], [9.9, 0.689, 18.451], [6.334, 0.602, 7.414], [10.462, 8.395, 9.567], [5.966, 4.602, 14.594], [4.808, 3.984, 13.66], [1.36, 7.839, 14.475], [8.33, 4.993, 8.117], [7.31, 4.896, 9.381], [0.04, 1.47, 9.473], [3.654, 7.614, 9.462], [7.837, 8.958, 10.672], [0.796, 2.634, 10.335], [10.016, 8.405, 8.005], [2.273, 7.023, 7.234], [2.165, 5.665, 6.336], [7.718, 7.351, 11.204], [5.89, 4.426, 8.7], [10.462, 2.546, 6.413], [2.137, 4.033, 8.405], [7.879, 7.685, 6.191], [3.349, 5.711, 11.636], [8.198, 4.75, 6.5], [9.816, 9.944, 7.504], [5.176, 10.099, 6.862], [4.969, 8.501, 7.084], [7.59, 0.715, 6.396], [6.112, 1.309, 12.743], [7.015, 6.406, 10.018], [8.616, 7.689, 7.628], [4.457, 5.206, 12.641], [9.546, 5.047, 11.164], [1.153, 9.211, 10.321], [2.608, 6.528, 8.759], [8.193, 4.204, 10.581], [9.007, 10.452, 6.179], [2.134, 6.481, 12.426], [2.634, 4.46, 10.916], [7.716, 0.04, 10.229], [3.373, 8.784, 13.052], [3.49, 7.952, 6.64], [8.551, 4.43, 16.578], [9.165, 6.614, 11.397], [9.092, 0.928, 10.039], [4.974, 0.188, 13.011], [8.546, 9.016, 5.427], [5.446, 2.81, 12.667], [6.987, 0.029, 8.779], [0.841, 7.789, 7.283], [8.214, 6.169, 5.657], [1.482, 3.083, 6.053], [4.162, 6.824, 10.763], [3.942, 9.984, 14.088], [6.249, 7.796, 6.346], [5.566, 3.624, 7.301], [1.452, 4.049, 9.861], [4.815, 9.148, 15.166], [1.04, 0.223, 9.775], [2.477, 4.132, 6.821], [10.492, 2.224, 7.996], [7.242, 1.441, 13.87], [6.949, 7.383, 12.605], [2.698, 8.836, 9.913], [6.277, 7.51, 17.036], [5.664, 2.043, 7.614], [4.088, 3.887, 6.673], [4.992, 8.235, 8.673], [1.944, 8.019, 13.003], [6.736, 4.058, 6.253], [0.229, 5.095, 10.04], [9.41, 3.754, 6.07], [3.588, 0.395, 21.559], [2.514, 0.343, 18.897], [2.176, 5.652, 22.044], [6.684, 2.262, 17.773], [2.206, 9.098, 19.887], [8.796, 2.153, 23.524], [8.798, 9.149, 23.525], [4.993, 5.086, 19.075], [1.06, 0.402, 21.759], [6.312, 3.904, 21.759], [0.738, 9.153, 23.571], [1.552, 8.028, 16.569], [10.092, 0.402, 23.151], [9.806, 3.928, 17.552], [4.938, 1.562, 15.643], [2.176, 9.152, 22.044], [10.335, 8.969, 16.459], [8.797, 5.654, 23.526], [8.692, 7.822, 18.414], [3.483, 3.734, 19.346], [8.959, 0.609, 16.032], [1.667, 1.344, 17.294], [2.332, 5.477, 19.915], [3.371, 3.607, 14.344], [6.81, 7.424, 19.023], [6.913, 1.393, 16.008], [8.84, 7.396, 21.566], [3.546, 9.15, 23.517], [8.84, 0.397, 21.568], [0.738, 2.153, 23.572], [6.26, 0.774, 19.233], [7.12, 9.381, 19.811], [4.745, 8.894, 17.184], [6.312, 0.404, 21.758], [3.587, 3.899, 21.561], [1.059, 3.902, 21.756], [4.84, 7.402, 23.146], [2.667, 9.507, 17.209], [7.428, 9.153, 22.052], [2.174, 2.153, 22.043], [1.12, 7.17, 18.274], [5.986, 2.152, 23.572], [7.533, 5.691, 19.928], [7.277, 4.839, 17.472], [2.193, 2.125, 19.872], [4.839, 0.401, 23.144], [10.092, 3.901, 23.15], [2.994, 2.145, 15.852], [6.821, 10.227, 17.316], [1.061, 7.401, 21.758], [6.313, 7.404, 21.761], [6.622, 3.885, 19.194], [4.84, 3.902, 23.145], [5.986, 5.652, 23.573], [8.777, 5.442, 15.331], [10.244, 2.027, 16.832], [8.33, 2.982, 15.79], [7.426, 2.153, 22.051], [3.545, 2.15, 23.514], [3.547, 5.653, 23.516], [0.74, 5.651, 23.57], [10.092, 7.401, 23.15], [4.85, 8.081, 19.123], [2.989, 7.264, 19.256], [3.589, 7.398, 21.559], [7.58, 2.179, 20.012], [4.449, 0.172, 18.478], [8.837, 3.9, 21.568], [7.427, 5.653, 22.052], [5.986, 9.154, 23.572], [8.93, 9.697, 17.624], [3.465, 7.152, 17.151], [5.056, 2.5, 19.686], [6.94, 6.777, 14.871], [0.346, 10.364, 14.587], [9.922, 2.043, 20.186], [5.299, 8.721, 11.822], [3.328, 3.466, 17.356], [0.899, 2.598, 15.241], [7.995, 3.732, 13.693], [9.941, 6.395, 19.571], [2.717, 0.379, 14.59], [1.12, 4.372, 13.96], [9.914, 4.325, 12.543], [1.027, 8.903, 11.932], [4.852, 5.226, 16.773]]}, "structure_after_r2SCAN": {"cell_angstrom": [10.5, 10.5, 29.0], "elements": "O O O Si O O Si O O Si Si Si O O Si Si O Si O Si O Si Si Si O O Si O Si O O O Si Si O O Si O O Si O O Si O O O O O O O O O O Si O Si Si O O Si O O O O O O O O Si O O O O Hf Hf O O O O O O O O Hf Hf O O Hf O O O Hf O O O O Hf Hf O O O O Hf O Hf O O O Hf O Hf Hf O O O O O Hf Hf Hf O O O Hf Hf O O Hf O Hf O O O Hf O Hf O O O O Hf O Hf O O Ca Na Na Na O O Ca Ca O Ca O O Na", "tags": "01101111001111000100001000001101110101111011110100001100111001111000101021211221222121121211111111222211122221221211122112212211122222112112221111111111111111", "positions_angstrom": [[9.99, 1.163, 5.624], [6.756, 0.886, 11.199], [9.975, 0.605, 18.255], [6.334, 0.602, 7.414], [10.452, 8.403, 9.558], [6.119, 4.561, 14.433], [4.867, 4.018, 13.568], [1.311, 7.51, 14.358], [8.33, 4.993, 8.117], [7.31, 4.896, 9.381], [0.051, 1.466, 9.476], [3.659, 7.618, 9.464], [7.858, 8.969, 10.676], [0.815, 2.617, 10.332], [10.016, 8.405, 8.005], [2.273, 7.023, 7.234], [2.165, 5.665, 6.336], [7.78, 7.352, 11.177], [5.89, 4.426, 8.7], [10.462, 2.546, 6.413], [2.137, 4.033, 8.405], [7.879, 7.685, 6.191], [3.399, 5.676, 11.573], [8.198, 4.75, 6.5], [9.816, 9.944, 7.504], [5.176, 10.099, 6.862], [4.969, 8.501, 7.084], [7.59, 0.715, 6.396], [6.028, 1.304, 12.606], [7.034, 6.408, 10.01], [8.616, 7.689, 7.628], [4.546, 5.273, 12.576], [9.594, 5.066, 11.116], [1.143, 9.203, 10.326], [2.608, 6.528, 8.759], [8.221, 4.211, 10.564], [9.007, 10.452, 6.179], [2.129, 6.463, 12.221], [2.746, 4.397, 10.848], [7.718, 0.041, 10.217], [3.297, 8.732, 13.051], [3.49, 7.952, 6.64], [8.682, 4.327, 16.413], [9.241, 6.64, 11.275], [9.105, 0.924, 10.031], [4.862, 0.192, 12.774], [8.546, 9.016, 5.427], [5.424, 2.825, 12.541], [6.987, 0.029, 8.779], [0.841, 7.789, 7.283], [8.214, 6.169, 5.657], [1.482, 3.083, 6.053], [4.219, 6.807, 10.716], [3.892, 10.039, 13.946], [6.249, 7.796, 6.346], [5.566, 3.624, 7.301], [1.499, 4.022, 9.876], [4.875, 9.273, 14.968], [1.045, 0.213, 9.764], [2.477, 4.132, 6.821], [10.492, 2.224, 7.996], [7.206, 1.366, 13.696], [7.106, 7.32, 12.62], [2.679, 8.817, 9.918], [6.363, 7.522, 16.782], [5.664, 2.043, 7.614], [4.088, 3.887, 6.673], [4.992, 8.235, 8.673], [1.908, 7.923, 12.93], [6.736, 4.058, 6.253], [0.284, 5.079, 10.004], [9.41, 3.754, 6.07], [3.733, 0.365, 21.305], [2.588, 0.317, 18.684], [2.32, 5.622, 21.79], [6.72, 2.282, 17.535], [2.331, 9.06, 19.646], [8.941, 2.123, 23.269], [8.943, 9.119, 23.27], [5.11, 5.092, 18.812], [1.205, 0.372, 21.504], [6.456, 3.873, 21.505], [0.883, 9.123, 23.316], [1.612, 8.021, 16.401], [10.237, 0.371, 22.897], [9.828, 3.764, 17.463], [4.941, 1.596, 15.397], [2.321, 9.122, 21.79], [10.418, 8.988, 16.265], [8.942, 5.623, 23.272], [8.779, 7.73, 18.125], [3.584, 3.725, 19.126], [8.974, 0.556, 15.838], [1.721, 1.323, 17.086], [2.457, 5.451, 19.667], [3.435, 3.736, 14.272], [6.903, 7.363, 18.77], [6.904, 1.37, 15.818], [8.984, 7.366, 21.312], [3.691, 9.12, 23.263], [8.985, 0.367, 21.314], [0.883, 2.123, 23.318], [6.333, 0.763, 19.035], [7.284, 9.351, 19.519], [4.829, 8.917, 16.97], [6.457, 0.374, 21.504], [3.732, 3.869, 21.306], [1.204, 3.872, 21.502], [4.984, 7.372, 22.891], [2.751, 9.501, 17.0], [7.573, 9.123, 21.797], [2.319, 2.123, 21.789], [1.215, 7.131, 18.065], [6.131, 2.122, 23.318], [7.662, 5.649, 19.675], [7.388, 4.875, 17.188], [2.312, 2.118, 19.624], [4.984, 0.371, 22.89], [10.237, 3.871, 22.896], [2.987, 2.211, 15.644], [6.836, 10.223, 17.107], [1.206, 7.371, 21.504], [6.458, 7.373, 21.506], [6.719, 3.868, 18.952], [4.984, 3.872, 22.891], [6.131, 5.622, 23.319], [9.174, 5.338, 15.231], [10.306, 1.931, 16.639], [8.378, 2.943, 15.562], [7.571, 2.123, 21.796], [3.69, 2.12, 23.26], [3.692, 5.623, 23.261], [0.884, 5.621, 23.316], [10.237, 7.371, 22.896], [4.972, 8.077, 18.887], [3.122, 7.238, 19.031], [3.734, 7.368, 21.305], [7.689, 2.152, 19.745], [4.52, 0.177, 18.273], [8.982, 3.87, 21.314], [7.572, 5.623, 21.798], [6.131, 9.124, 23.318], [8.952, 9.658, 17.442], [3.557, 7.159, 16.915], [5.165, 2.501, 19.468], [7.234, 6.64, 14.878], [0.282, 10.354, 14.347], [10.035, 2.1, 19.908], [5.313, 8.456, 12.106], [3.367, 3.481, 17.152], [0.922, 2.708, 15.109], [8.019, 3.573, 13.45], [10.049, 6.387, 19.382], [2.645, 0.413, 14.41], [0.806, 4.774, 14.233], [9.946, 4.371, 12.501], [0.975, 8.881, 11.93], [4.851, 5.226, 16.514]]}, "run_times": ["melt and quench of 2 cells with the learned potential PET-MAD, 64 runs (158 atoms): 2,185 to 5,118 s each on 4 vCPUs (AMD EPYC, Intel Xeon).", "r²SCAN relaxation, 128 runs (158 atoms): 114 to 1,376 s each on 16 vCPUs (AMD EPYC, Intel Xeon).", "HSE06 single point, 4 runs (158 atoms): 381 to 628 s each on 16 vCPUs (AMD EPYC)."]}